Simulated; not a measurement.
{"formula": "YInSeS", "space_group": "P-6m2", "property": "Pockels effect", "method": {"name": "r²SCAN perturbation theory for χ⁽²⁾, the Raman tensors and the Born charges, and r²SCAN+rVV10 finite displacements for the vibrations at Γ, in a clamped cell at 0 K and at low optical frequency", "program": "The DFT code, with our own scripts for combining those by Veithen, Gonze and Ghosez's formula", "known_error": "In our tests on three crystals whose gaps in r²SCAN are under 1.5 eV, CdSe's r was 0.9 times the measured one, GaAs's 1.4 times, and CuCl's had the wrong sign."}, "notes": ["r is in Voigt's notation, with x along a and z along c. Symmetry gives the entries that aren't listed, and all change sign in the inverted crystal.", "Each largest value is over all polarisations of the light and directions of the field. The field's sense, which isn't given, is the one that makes r positive, and its parts' signs follow that.", "A field E changes the refractive index n by −n³rE/2."], "caution": "The crystal's structure or ground state is in some doubt; see the notes after the results.", "values": {"largest_r_pm_per_V": 1.04, "largest_n3r_pm_per_V": 22.7, "largest_n3r_over_the_permittivity_along_the_field_pm_per_V": 0.91, "of_the_largest_r": {"light_polarised": "along a", "field": "at θ = 90° from z and φ = 90° from x", "electrons_part_pm_per_V": 0.66, "ions_part_pm_per_V": 0.38, "clamped_permittivity_along_the_field": 24.9, "vibrations_that_give_most": [{"frequency_cm-1": 36, "part_pm_per_V": 2.2, "kinetic_energy": "97% on In"}, {"frequency_cm-1": 48, "part_pm_per_V": -1.6, "kinetic_energy": "66% on In, 17% on Y and 11% on Se"}]}, "r_pm_per_V": {"r22": -1.04}, "electrons_parts_pm_per_V": {"r22": -0.66}, "ions_parts_pm_per_V": {"r22": -0.38}, "refractive_indices_for_light_polarised": {"across c": 2.799, "along c": 2.972}}, "structure": {"cell": {"a": 4.017, "c": 15.207}, "sites": [["Y", "2g", 0, 0, 0.2426], ["In", "1c", "1/3", "2/3", 0], ["In", "1f", "2/3", "1/3", 0.5], ["Se", "2h", "1/3", "2/3", 0.3517], ["S", "2i", "2/3", "1/3", 0.1453]], "relaxed_in": "r²SCAN+rVV10", "starting_structure": "a calculated one from the Open Quantum Materials Database"}, "ground_state": {"method": "r²SCAN+rVV10", "program": "dft", "energy_above_hull_meV_per_atom": 73, "magnetic_order": "none"}, "notes_on_the_results": {"notes": ["The electrons' response keeps r²SCAN's own gap, which is about 1.0 eV on its k-mesh, though a mesh can miss the band edges. The cell is clamped, as above its acoustic resonances, so the part that a piezoelectric strain adds is left out.", "An assumed error of 0.06 eV/Å² in the force constants could change the largest r by about 0.37 pm/V.", "The product n³r is largest for about the same light and field as r.", "The ratio of n³r to the clamped permittivity along the field is largest for about the same light and field as r.", "The remaining notes are on the crystal's structure and ground state.", "At its size, the gap in r²SCAN+rVV10 is typically 20 to 40% too narrow, by our tests, and can be under half the real one."]}, "run_times": {"this_property": ["r²SCAN DFPT Raman tensors and χ⁽²⁾ with their ground state (8 atoms, 72 k-points, 300-point k-mesh for the density and further k-points of its own for the field's response): 3.2 min on 16 vCPUs (Intel Xeon).", "r²SCAN+rVV10 finite-difference Γ-point phonons with their ground state (8 atoms, 98 k-points): 17 s on 16 vCPUs (AMD EPYC).", "r²SCAN DFPT permittivity and Born charges with their ground state (8 atoms, 98 k-points, further k-points of its own for the field's response): 17 s on 16 vCPUs (AMD EPYC).", "Together these used 61 vCPU-minutes."]}}